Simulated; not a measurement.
{"formula": "Ni9InGa2", "space_group": "P4/mmm", "property": "magnetocrystalline anisotropy and orbital moments", "method": {"name": "r²SCAN with spin–orbit coupling, in the projected form, by second variation, summed by tetrahedra, without the spins' canting", "program": "dft", "known_error": "On 20 ferromagnetic metals in our tests, given their measured structures and orders, it had the measured easy direction for 16 and the anisotropy constant within a factor of two for 10, but another order can reverse its sign. r²SCAN has no unique form for spins that can tilt. On 60 random magnets with small cells, in the DFT code but with smearing, older PAW data and coarser k-meshes, the spin–orbit part in its multicollinear form, which we trust less, differed from the projected form's by a median of 21%, and had the other sign for 6."}, "notes": ["The anisotropy is for 0 K, and includes the dipolar energy. We haven't tested the orbital moments against measurements.", "An element's sites are numbered as they come in the structure.", "The remaining notes are on the crystal's structure and ground state.", "r²SCAN can give a metal moments that are too large, or that the real one lacks, and can choose the wrong order."], "caution": "Some of these results are doubtful; see the notes after them.", "structure": {"cell": {"a": 3.603, "c": 10.728}, "sites": [["Ni", "1a", 0, 0, 0], ["Ni", "2e", 0, 0.5, 0.5], ["Ni", "2g", 0, 0, 0.3388], ["Ni", "4i", 0, 0.5, 0.1792], ["In", "1c", 0.5, 0.5, 0], ["Ga", "2h", 0.5, 0.5, 0.3386]], "relaxed_in": "r²SCAN", "starting_structure": "a calculated one from the Alexandria database"}, "values": {"anisotropy_constant_MJ_per_m3": 0.059, "anisotropy_energy_meV_per_magnetic_atom": 0.0057, "easy_axis": "c", "direction_is_clear_of_the_k_point_error": false, "spin_magnetisation_T": 0.24, "orbital_moments_μB": {"spins along c": {"Ni1": 0.013, "Ni2": 0.024, "Ni3": 0.024, "Ni4": 0.024}, "spins along a": {"Ni1": 0.018, "Ni2": 0.019, "Ni3": 0.027, "Ni4": 0.022}}}, "ground_state": {"method": "r²SCAN", "program": "dft", "energy_above_hull_meV_per_atom": 28, "magnetic_order": "ferromagnetic"}, "notes_on_the_results": {"notes": ["Spin–orbit coupling is added to the collinear state by second variation. In r²SCAN the spin moments within atomic spheres are Ni1 0.28, Ni2 0.39, Ni3 0.44, Ni4 0.38 μB.", "The easy axis comes out as c. Spins at right angles to it, along a, cost 0.0057 meV per magnetic atom more, so K = 0.059 MJ/m³, to within about 0.039 from the k-points and how they are summed. K is too near its error, so which direction is easier isn't settled.", "In meV per magnetic atom, the energy along a less that along c is made of +0.0046 from spin–orbit coupling in second variation with smearing, +0.0011 from removing the smearing and +0.0000 from the dipolar fields between the atoms (without a sample's shape). Half the change in each element's spin–orbit energy is Ni +0.0048, In +0.0002, Ga −0.0006. That splits what two elements cause together equally between them, and would add up to the first part if second order were exact.", "Orbital moments are means over a site's atoms, projected on orthogonalised (Löwdin) atomic orbitals, in second variation, and positive where parallel to the atom's spin.", "The anisotropy field 2|K|/M would be 0.61 T and the hardness 1.12, but no field, magnetic hardness or energy product is given as a value, since K's sign isn't settled.", "The dipolar part is summed over the spin density of the run without spin–orbit coupling. It leaves out each atom's field on itself, taking an atom to be all the points that lie nearest to it.", "In its projected form, r²SCAN sees the spin density only along the direction that is being tested, so a tilt of the spins away from that direction has no exchange field. Symmetry lets the spins cant when they lie along some of these directions. The projected form leaves out the energy of that canting, which can exceed the whole anisotropy, and reverse its sign.", "The finest k-mesh has 2,304 points. The directions' energies are summed on it by tetrahedra, which have no smearing but converge more slowly with the k-mesh. The density, the spin and orbital moments and the elements' shares have a Gaussian smearing of 0.1 eV. The PAW data and the cutoff, of 528 eV, are the defaults of the DFT code."]}, "run_times": {"this_property": ["r²SCAN single point (12 atoms, 288 k-points, spin-polarised): 22 s on 4 vCPUs (Intel Xeon).", "NumPy and SciPy, dipolar sum over the spin density: 6 s on 4 vCPUs (Intel Xeon).", "r²SCAN single point with force-theorem magnetic anisotropy, continued from the converged state (12 atoms, 288 k-points, 2,304-point k-mesh for the non-self-consistent bands, spin-polarised): 3.8 min on 4 vCPUs (Intel Xeon).", "Together these used 17 vCPU-minutes."]}}